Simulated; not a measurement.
{"formula": "PbZnInCl5", "space_group": "C2/c", "property": "orbital make-up of the electronic states", "method": {"name": "r²SCAN+rVV10, with Löwdin's projections of the states", "program": "our DFT code", "known_error": "In our tests on 61 crystals, our DFT code and VASP agreed within 0.05 eV on a centre and 1 point on a share nine times in ten, but another choice of orbitals often changes a share by 10 to 60% of itself, and typically moves a centre by 0.1 eV, or by 0.3 for an early metal's d and 0.7 for a metal's p."}, "notes": ["Our DFT code projects the states on free atoms' orbitals, made orthogonal by Löwdin's method, and our own script averages over energy, so counts and shares are approximate.", "A shell's centre is the mean energy of the middle 80% of its filled states, over all its element's atoms, and its marks are the means around their 10% and 90% points. Its count includes its share of the bonds, so a formally empty shell has one too.", "In our tests against measurement (in arXiv:1505.05245 and arXiv:2007.11150), r²SCAN put the d states of Zn and Cd 1.6 to 3.2 eV too high.", "Energies are from the valence-band top, and states are counted down to −17 eV. A shell may have gaps between its marks, so its centre is a mean and needn't be a level. Weight in a distant band can pull a mark far out, and the centre too.", "The shares of the highest filled and the lowest empty state are means over any states that are degenerate with them. Those within 0.3 eV can differ, since a flatter band nearby can outweigh that state.", "The rest of the states lies in shells that aren't named, such as most elements' outer s, or in no orbital, as between the atoms. Most metals' empty p shells aren't projected on, so their neighbours' counts and shares take in part of that weight.", "These states are calculated without spin–orbit coupling, which would split In 5p and Pb 6p.", "The remaining notes are on the crystal's structure and ground state.", "Without spin–orbit coupling, the gap in r²SCAN+rVV10 of a halide of Tl or Pb is typically about 10% too narrow.", "With spin–orbit coupling a gap in r²SCAN+rVV10 is usually too narrow, so it needn't be nearer the real one than the gap without."], "values": {"filled_shells": {"Pb 6s": {"electrons_per_atom": 2.0, "centre_eV": -6.34, "lower_mark_eV": -8.2, "upper_mark_eV": -0.8}, "Pb 6p": {"electrons_per_atom": 1.2, "centre_eV": null, "lower_mark_eV": null, "upper_mark_eV": -2.2}, "Zn 3d": {"electrons_per_atom": 10.0, "centre_eV": -5.92, "lower_mark_eV": -6.1, "upper_mark_eV": -4.6}, "In 5s": {"electrons_per_atom": 2.0, "centre_eV": -1.61, "lower_mark_eV": -4.1, "upper_mark_eV": -0.1}, "In 5p": {"electrons_per_atom": 0.7, "centre_eV": null, "lower_mark_eV": null, "upper_mark_eV": -1.7}, "Cl 3p": {"electrons_per_atom": 5.5, "centre_eV": -2.4, "lower_mark_eV": -4.4, "upper_mark_eV": -1.2}}, "shares_within_0.3_eV_of_the_valence_band_top_percent": {"In 5s": 51, "Cl 3p": 44, "Pb 6s": 2, "In 5p": 1, "Pb 6p": 1, "the rest": 2}, "shares_within_0.3_eV_of_the_conduction_band_bottom_percent": {"Pb 6p": 44, "In 5p": 27, "Cl 3p": 9, "the rest": 19}, "shares_of_the_highest_filled_state_percent": {"In 5s": 50, "Cl 3p": 44, "Pb 6s": 2, "In 5p": 1, "the rest": 2}, "shares_of_the_lowest_empty_state_percent": {"Pb 6p": 39, "In 5p": 37, "Cl 3p": 6, "the rest": 18}}, "structure": {"cell": {"a": 8.928, "b": 12.219, "c": 9.662, "beta": 114.28}, "sites": [["Pb", "4a", 0, 0, 0], ["Zn", "4e", 0, 0.3163, 0.25], ["In", "4e", 0, 0.6485, 0.25], ["Cl", "4e", 0, 0.8863, 0.25], ["Cl", "8f", 0.1312, 0.2112, 0.1404], ["Cl", "8f", 0.1715, 0.4205, 0.4466]], "relaxed_in": "r²SCAN+rVV10", "starting_structure": "a calculated one from the Alexandria database"}, "ground_state": {"method": "r²SCAN+rVV10", "program": "our DFT code", "energy_above_hull_meV_per_atom": 56, "magnetic_order": "none"}, "notes_on_the_results": {"notes": ["Part of Pb 6p lies far down, among the s bands, which pull its lower mark down to −14.8 eV, and can pull its centre too, which comes out at −4.98 eV, so neither is given as a value.", "Part of In 5p lies far down, among the s bands, which pull its lower mark down to −14.9 eV, and can pull its centre too, which comes out at −5.15 eV, so neither is given as a value."]}, "run_times": {"this_property": ["Our DFT code, r²SCAN+rVV10 single point with density of states (16 atoms, 48 k-points, 448-point k-mesh for the density of states): 57 s on 16 vCPUs (Intel Xeon)."]}}